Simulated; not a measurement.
{"formula": "FeCo3", "space_group": "Fm-3m", "property": "lattice thermal conductivity", "of": {"temperature_K": 600}, "method": {"name": "the phonons' Boltzmann equation with three-phonon, four-phonon and isotope scattering but none by electrons or spins, and wave-like tunnelling between branches, on forces from r²SCAN", "program": "The DFT code, phono3py 4.13 and FourPhonon 1.3, with our own scripts for the force constants", "known_error": "In our test on six metals, against the lattice's part in published calculations that have the electrons' scattering, three came within 15% and three were about 2 to 4 times too high, and four carbides and nitrides that we checked for their high values were 4 to 9 times too high."}, "notes": ["The conductivity is the ordered model's. Scattering by disorder is left out, so the disordered alloy's may be several times lower, above all where it mixes unlike masses.", "The conductivity is a mean over directions, for the perfect lattice as it is at 0 K, whether or not that survives to this temperature.", "The force constants were fitted to the forces in 72 randomly displaced supercells, without the long-range forces of Born charges, which need a gap.", "The forces are those of the ferromagnetic state that was calculated, at 0 K. Heat that the spins carry is left out, and so is their scattering of phonons. That scattering would lower the lattice's part, above all where the spins are disordered.", "In r²SCAN the crystal has no gap, or one of under 0.1 eV. Heat that electrons carry, which is most of a good metal's, is left out, and so is their scattering of phonons. In our test, InAs, InSb and black phosphorus, whose calculated gaps are under 0.1 eV, came within 13% of their measured conductivities. Cu, TiC and θ-TaN came within 15% of the lattice's part in published calculations that have that scattering, but W was 4 times as high. Al was about 2 to 3.5 times as high as published even without it. TiN, HfN, TaC and NbC, which were checked for their high values, were 4 to 9 times as high as published lattice parts.", "The strongest bonds set the cubic forces' share, which says little of a loosely held atom.", "The carriers' medians are weighted by the heat that each mode carries, and that of the free path needn't be the product of the other two. These medians follow whichever modes still carry the heat, so more scattering can raise them.", "Branches are counted from the lowest at each wavevector.", "The phonons' mesh has 3,375 wavevectors, and a listed mode's share of the heat is that of all its equivalent wavevectors together. The modes nearest Γ also stand for the longer waves that the mesh misses, so their shares, and those of the lowest frequencies, depend on the mesh. The four-phonon rates are sampled at random, so the lifetime and share of a mode that is scattered mostly that way can be far off.", "Tunnelling between branches is in the conductivity, and is left out of the shares of the heat and of the medians. Tunnelling isn't calculated again for any figure in grains, with one isotope or without four-phonon scattering.", "The grains' walls are taken to scatter every phonon.", "The heat capacity and the diffusivity too are the vibrations' alone.", "The supercells' electrons are smeared by 0.2 eV, which weakens any anomaly that comes from the Fermi surface.", "Wavevectors q are in the reciprocal axes of the conventional cell.", "The remaining notes are on the crystal's structure and ground state.", "r²SCAN puts the magnetic metals Cr, Fe and Co too low in energy beside many of their compounds, so one that has been made can seem unstable, most of all where that element is among its competing phases.", "r²SCAN can give a metal moments that are too large, or that the real one lacks, and can choose the wrong order."], "structure": {"cell": {"a": 5.634}, "sites": [["Fe", "4a", 0, 0, 0], ["Co", "4b", 0.5, 0.5, 0.5], ["Co", "8c", 0.25, 0.25, 0.25]], "relaxed_in": "r²SCAN", "starting_structure": "an ordered model of a disordered alloy, made by putting other elements into a structure from the Materials Project or the Crystallography Open Database and relaxing it with the learned potential PET-OMat"}, "values": {"conductivity_W_per_m_K": 17, "isotopically_pure_conductivity_W_per_m_K": 17, "conductivity_in_100_nm_grains_W_per_m_K": 14, "lattice_thermal_diffusivity_mm2_per_s": 4.6, "isochoric_heat_capacity_MJ_per_m3_K": 3.62, "heat_carriers": {"median_free_path_nm": 11, "median_speed_km_per_s": 2.6, "median_lifetime_ps": 4.0, "percent_of_heat_capacity_that_carries_half_the_heat": 10.0}, "frequency_below_which_heat_is_carried_cm-1": {"50%": 169, "90%": 232}, "percent_of_heat_by_frequency_cm-1": {"0 to 25": 2, "25 to 50": 7, "50 to 75": 5, "75 to 100": 6, "100 to 125": 8, "125 to 150": 14, "150 to 175": 14, "175 to 200": 18, "200 to 225": 14, "225 to 250": 9, "over 250": 4}, "percent_of_heat_by_branch": {"1": 18, "2": 16, "3": 23, "4": 6, "5": 11, "6": 7, "7 to 12": 19}, "modes_that_carry_the_most_heat": [{"branch": 3, "at": "q = (1/15, 1/15, 1/15)", "equivalent_wavevectors": 8, "frequency_cm-1": 46, "speed_km_per_s": 6.7, "lifetime_ps": 17, "percent_of_heat": 1.9}, {"branch": 3, "at": "q = (2/15, 0, 0)", "equivalent_wavevectors": 6, "frequency_cm-1": 45, "speed_km_per_s": 5.6, "lifetime_ps": 34, "percent_of_heat": 1.9}, {"branch": 3, "at": "q = (1/3, 1/5, 1/15)", "equivalent_wavevectors": 48, "frequency_cm-1": 143, "speed_km_per_s": 5.6, "lifetime_ps": 5.0, "percent_of_heat": 1.6}, {"branch": 3, "at": "q = (1/5, 1/15, 1/15)", "equivalent_wavevectors": 24, "frequency_cm-1": 82, "speed_km_per_s": 6.3, "lifetime_ps": 5.9, "percent_of_heat": 1.2}, {"branch": 1, "at": "q = (1/15, 1/15, 1/15)", "equivalent_wavevectors": 8, "frequency_cm-1": 22, "speed_km_per_s": 3.2, "lifetime_ps": 39, "percent_of_heat": 1.0}, {"branch": 2, "at": "q = (1/15, 1/15, 1/15)", "equivalent_wavevectors": 8, "frequency_cm-1": 22, "speed_km_per_s": 3.2, "lifetime_ps": 39, "percent_of_heat": 1.0}, {"branch": 3, "at": "q = (2/15, 2/15, 0)", "equivalent_wavevectors": 12, "frequency_cm-1": 72, "speed_km_per_s": 6.3, "lifetime_ps": 7.9, "percent_of_heat": 0.9}, {"branch": 5, "at": "q = (7/15, 1/3, 1/15)", "equivalent_wavevectors": 48, "frequency_cm-1": 199, "speed_km_per_s": 4.3, "lifetime_ps": 4.6, "percent_of_heat": 0.9}], "heat_capacity_weighted_anharmonic_linewidth_percent_of_frequency": 0.98, "cubic_forces_at_classical_thermal_displacements_percent_of_harmonic": 20, "four_phonon_percent_of_heat_carrying_phonons_scattering": 30, "tunnelling_percent_of_conductivity": 3}, "ground_state": {"method": "r²SCAN", "program": "dft", "energy_above_hull_meV_per_atom": 29, "magnetic_order": "ferromagnetic"}, "notes_on_the_results": {"notes": ["The conductivity would be 75% higher without four-phonon scattering, and 8% lower in the relaxation-time approximation. The rise without four-phonon scattering is more than those collisions' share suggests, partly since it rests on modes with little other scattering, which are sampled coarsely.", "Our own correction for the longest sound waves, which phono3py's mesh samples poorly, gives 3% of the conductivity.", "A separate calculation of its harmonic spectrum, by frozen waves, found no imaginary mode at its own wavevectors."]}, "run_times": {"this_property": ["Drawing of randomly displaced supercells: 1 s on 4 vCPUs (AMD EPYC).", "r²SCAN single point, 76 runs (spin-polarised): from 15 s (16 atoms, 96 k-points) to 3.0 min (32 atoms, 120 k-points) on 16 vCPUs (AMD EPYC), summing to 69 min.", "phono3py and FourPhonon, phonon Boltzmann transport with three-phonon scattering and randomly sampled four-phonon processes, after a fit of force constants to given forces (4 atoms, 3,375 three-phonon q-points): 1.7 min on 16 vCPUs (Intel Xeon).", "Together these used 19 vCPU-hours."]}}